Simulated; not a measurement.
{"formula": "Ba2GeSe2S2", "space_group": "P2_1/m", "property": "relaxed structure and formation energy", "method": {"name": "r²SCAN+rVV10", "program": "dft"}, "notes": ["A learned potential took the relaxation's first steps, and DFT finished it. No distortion of lower symmetry was looked for, except any that an order of spins or orbitals brings, so the crystal may be unstable against one.", "The hull is built from a list of measured and predicted phases of these elements, in the same method. Most of those were relaxed by a learned potential and then loosely by DFT, which in a few left the potential's cell as it was.", "A label such as Ba1 counts that element's sites, in the structure's order.", "The formation energy is relative to bcc Ba, diamond Ge, trigonal Se and orthorhombic S₈.", "The gap in r²SCAN+rVV10 is typically 20 to 30% too narrow, by our tests."], "values": {"formation_energy_eV_per_atom": -1.651, "energy_above_hull_meV_per_atom": 36, "cohesive_energy_eV_per_atom": 4.52, "band_gap_eV": 2.11, "gap_is_direct": false, "least_direct_gap_eV": 2.18, "density_g_per_cm3": 4.69, "volume_Å3_per_atom": 28.79, "magnetic_order": "none", "dimensions_of_bonding": 3, "is_polar": false, "nearest_neighbours_Å": {"Ge–S": 2.21, "Ge–Se": 2.33, "Ba–S": 3.08}, "neighbours": {"Ba1": "4 S (1 at 3.19, 1 at 3.30 and 2 at 3.59 Å) and 4 Se (2 at 3.34 and 2 at 3.38 Å)", "Ba2": "5 S at 3.08 to 3.67 Å, 4 Se (2 at 3.29 and 2 at 3.43 Å) and 1 Ge at 3.61 Å", "Ge": "2 S at 2.21 and 2.24 Å and 2 Se at 2.33 Å [GeS₂Se₂ tetrahedron, angles 105 to 115°]", "Se": "1 Ge at 2.33 Å and 4 Ba at 3.29 to 3.43 Å", "S1": "1 Ge at 2.24 Å and 5 Ba at 3.23 to 3.67 Å", "S2": "1 Ge at 2.21 Å and 4 Ba (1 at 3.08, 1 at 3.19 and 2 at 3.59 Å)"}, "lowest_mixture_of_other_formulas": [{"formula": "Ba2GeS4", "space_group": "P2_1/m", "share_of_atoms": 0.5, "formation_energy_eV_per_atom": -1.738, "structure_is_by_analogy": true}, {"formula": "Ba2GeSe4", "space_group": "P2_1/m", "share_of_atoms": 0.5, "formation_energy_eV_per_atom": -1.604, "structure_is_from": "the Materials Project"}], "energy_above_that_mixture_meV_per_atom": 20}, "structure": {"cell": {"a": 6.668, "b": 7.05, "c": 9.115, "beta": 109.85}, "sites": [["Ba", "2e", 0.1761, 0.25, 0.4079], ["Ba", "2e", 0.2943, 0.25, 0.9603], ["Ge", "2e", 0.7007, 0.25, 0.7809], ["Se", "4f", 0.4759, 0.513, 0.7143], ["S", "2e", 0.8575, 0.25, 0.0404], ["S", "2e", 0.9224, 0.25, 0.6478]], "relaxed_in": "r²SCAN+rVV10", "before_relaxation": {"source": "a calculated one from the Open Quantum Materials Database", "space_group": "P2_1/m", "cell": {"a": 7.007, "b": 7.149, "c": 9.054, "beta": 108.65}, "sites": [["Ba", "2e", 0.2002, 0.25, 0.4204], ["Ba", "2e", 0.2794, 0.25, 0.951], ["Ge", "2e", 0.7165, 0.25, 0.7908], ["Se", "4f", 0.494, 0.509, 0.7268], ["S", "2e", 0.8765, 0.25, 0.0483], ["S", "2e", 0.9168, 0.25, 0.6404]]}}, "notes_on_the_results": {"notes": ["Through its 4 Se and 4 S, Ba1 shares faces with 2 Ba, edges with 6 Ba and 3 Ge, and corners with 7 Ba and 2 Ge. Through its 4 Se and 5 S, Ba2 shares faces with 4 Ba and 1 Ge, edges with 4 Ba and 3 Ge, and corners with 9 Ba. Through its 2 Se and 2 S, Ge shares a face with 1 Ba, edges with 6 Ba, and corners with 2 Ba.", "The crystal lies 36 meV per atom above another structure of this formula, one from OQMD in space group P2_1/m too but with its atoms arranged differently. That structure has a formation energy of −1.687 eV per atom and 29.0 Å³ per atom, and is listed with 14 atoms in its primitive cell. On its own mesh of k-points, that structure's gap is 2.3 eV in r²SCAN+rVV10.", "The Ba₂GeS₄ in the mixture lies 16 meV per atom below a measured form, which is in space group Pnma (COD 1538526).", "No moments survive from a start with parallel spins.", "The band gap is indirect, from Γ to the zone-boundary point k = (0.5, 0, 0). The least direct gap lies at the zone-boundary point k = (0.5, 0, 0). Here k is in the reciprocal axes of the conventional cell."], "on_the_method": {"known_error": "On compounds with a large volume per atom in our tests, it missed measured formation enthalpies by 0.06 eV per atom and volumes by 1.7% on average. Its competing phases and elements may have used any of our builds. Put on one zero, their energies agreed within 0.13 meV per atom in nine of ten, but about one magnetic run in fifty ended in another state."}}, "run_times": {"relaxation_and_ground_state": ["The learned potential PET-MAD, first guess at the structure, which DFT may not use (14 atoms): 11 s on 4 vCPUs (AMD EPYC).", "r²SCAN+rVV10 single point (14 atoms, 24 k-points, spin-polarised): 18 s on 4 vCPUs (AMD EPYC).", "r²SCAN+rVV10 single point (14 atoms, 96 k-points): 8 s on 16 vCPUs (AMD EPYC).", "r²SCAN+rVV10 relaxation (14 atoms, 24 k-points, 7 steps): 9 s on 16 vCPUs (AMD EPYC).", "r²SCAN+rVV10 single point with band energies, 2 runs (14 atoms, 24 k-points): 8 s (bands at 33 k-points) and 14 s (bands at 85 k-points) on 16 vCPUs (AMD EPYC).", "Together these used 12 vCPU-minutes."]}}